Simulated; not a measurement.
{"formula": "Sn2O(CN2)", "space_group": "Pccn", "property": "point defect", "of": {"defect": "O on N's site"}, "method": {"name": "HSE06 supercell at one k-point, with the atoms held where r²SCAN left them after a search in PBEsol, and corrected for its size", "program": "VASP 6.6.1, with our DFT code for the band gap and the permittivities, and pydefect 0.10.1 for the correction"}, "notes": ["Charges from +1 to −1 were calculated, in a supercell of 96 atoms whose images lie 11.1 Å apart. There, at one mean-value k-point, away from Γ, VASP relaxed eleven defect structures with PBEsol, and then, with r²SCAN, the best at each charge that the defect held. A relaxation stops, often at its first step in the second functional, once it is predicted to gain under 4 meV more in the first or 8 meV in the second, and that gain is counted. One that runs out of steps may have up to 50 meV left. The size correction (after Kumagai and Oba) uses a static permittivity of 12 to 69 by axis.", "VASP then ran HSE06 on three of the defect's structures and on the perfect cell, with the atoms held. Those are the states that were stable in r²SCAN or might become so, and the hybrid hasn't tested any other charge. The valence-band top is the perfect cell's highest level, moved by r²SCAN's step from its k-point to the true top, and the gap of 2.0 eV is HSE06's by our DFT code. These values leave out spin–orbit coupling, which hardly changes the ground state's gap.", "Only the nearest neighbours are listed, so longer bonds may be left out.", "The remaining notes are on the crystal's structure and ground state.", "The gap in r²SCAN is typically 20 to 30% too narrow, by our tests."], "caution": "Some of these results are doubtful; see the notes after them.", "structure": {"cell": {"a": 5.46, "b": 13.506, "c": 5.561}, "sites": [["Sn", "8e", 0.0476, 0.1505, 0.4651], ["C", "4a", 0, 0, 0], ["O", "4c", 0.25, 0.25, 0.2504], ["N", "8e", 0.1231, 0.0665, 0.0874]], "relaxed_in": "r²SCAN", "starting_structure": "a calculated one from the Materials Cloud three-dimensional crystals database, as copied in the data set Massive Atomic Diversity"}, "values": {"host_band_gap_eV": 2.0, "stable_charges": [1, -1], "transition_levels": [{"charges": "+1/-1", "above_valence_band_eV": 1.51, "below_conduction_band_eV": 0.48}]}, "ground_state": {"method": "r²SCAN", "program": "our DFT code", "energy_above_hull_meV_per_atom": 78, "magnetic_order": "none"}, "notes_on_the_results": {"notes": ["As the Fermi level rises through the gap, the defect's charge goes from +1 to −1. (+1/−1) lies 1.51 eV above the valence-band top and 0.48 eV below the conduction-band bottom. It takes more than one electron at once (negative U), and there the charge 0 lies 0.19 eV higher.", "Counting from the valence-band top, the study from r²SCAN's energies, in the same gap, has (+1/−1) at 1.41 eV.", "At a charge of +1, it has 1 C at 1.21 Å, where N had 1 C at 1.22 Å. At a charge of −1, it has 3 Sn at 2.06 to 2.30 Å, where N had 1 C at 1.22 Å and 1 Sn at 2.23 Å (of which 1 C is now 2.82 Å away), and lies 1.4 Å off the site, and one Sn atom has moved 1.0 Å towards the defect's site.", "At a charge of −1, HSE06 leaves a force of 1.3 eV/Å, net of any in the perfect cell, on an atom, so that state might gain up to some tenths of an eV by relaxing."], "on_the_method": {"known_error": "This sort of defect wasn't checked systematically, but donors' levels deeper than 0.1 eV were 0.3 eV from measured ones on average, and anion vacancies' 0.5 eV."}}, "run_times": {"this_property": ["Our DFT code, r²SCAN single point (24 atoms, 24 k-points): 17 s on 4 vCPUs (AMD EPYC).", "Our DFT code, HSE06 single point with band energies (24 atoms, 24 k-points, bands at 3 k-points): 3.6 min on 16 vCPUs (AMD EPYC).", "Our DFT code, r²SCAN single point with band energies (24 atoms, 64 k-points, bands at 4 k-points): 27 s on 4 vCPUs (AMD EPYC).", "Our DFT code, r²SCAN DFPT Γ-point phonons, permittivity and Born charges with their ground state (24 atoms, 40 k-points, further k-points of its own for the field's response): 1.8 min on 16 vCPUs (AMD EPYC).", "Our DFT code, r²SCAN DFPT Γ-point phonons with their ground state (24 atoms, 168 k-points): 3.5 min on 16 vCPUs (AMD EPYC).", "pydefect, finite-size charge corrections, 16 runs: 2 to 4 s each on 4 vCPUs, summing to 46 s.", "Its runs, timed or not, include those on the perfect crystal, and the semilocal search for the defect's structures."]}}